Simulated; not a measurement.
{"formula": "C28H26Si2", "space_group": "P-1", "property": "spin–orbit splittings at the band edges", "method": {"name": "r²SCAN with spin–orbit coupling", "program": "dft", "known_error": "In our tests on 11 semiconductors with no atom heavier than tellurium, r²SCAN's split-off energies were typically 5% under the measured ones (in Carrier and Wei, arXiv:cond-mat/0403409), while its gaps are usually too narrow, and its spin splittings have had only one test against measurement (Sakano et al., arXiv:1205.3005)."}, "notes": ["The bands, and so the gap, were made self-consistent with spin–orbit coupling, with no atom moved.", "The crystal has an inversion, which with time reversal keeps every level twofold, so no band's spins are split.", "Coordinates of k are in the reciprocal axes of the conventional cell."], "caution": "The crystal's structure or ground state is in some doubt; see the notes after the results.", "values": {"r²SCAN_gap_without_the_coupling_eV": 1.02, "r²SCAN_gap_with_the_coupling_eV": 1.02, "valence_top_at": "zone-boundary point k = (0, 0, 0.5)", "conduction_bottom_at": "zone-boundary point k = (0.5, 0, −0.5)", "valence_spin_splitting_meV": 0, "valence_spin_splitting_coefficient_α_eV_Å": 0, "conduction_spin_splitting_meV": 0, "conduction_spin_splitting_coefficient_α_eV_Å": 0}, "structure": {"cell": {"a": 6.095, "b": 6.799, "c": 16.07, "alpha": 79.5, "beta": 86.06, "gamma": 61.92}, "sites": [["Si", "2i", 0.0026, 0.3385, 0.355], ["C", "2i", 0.0926, 0.7419, 0.7332], ["C", "2i", 0.1378, 0.5327, 0.3154], ["C", "2i", 0.1662, 0.6755, 0.9898], ["C", "2i", 0.181, 0.7952, 0.7858], ["C", "2i", 0.1886, 0.6511, 0.079], ["C", "2i", 0.2822, 0.5204, 0.5825], ["C", "2i", 0.2374, 0.078, 0.4226], ["C", "2i", 0.2669, 0.7955, 0.9385], ["C", "2i", 0.2807, 0.8559, 0.8464], ["C", "2i", 0.3047, 0.747, 0.1154], ["C", "2i", 0.3868, 0.8929, 0.9756], ["C", "2i", 0.4076, 0.8744, 0.0637], ["C", "2i", 0.4066, 0.9835, 0.8315], ["C", "2i", 0.4724, 0.0108, 0.9112], ["H", "2i", -0.0116, 0.3202, 0.7291], ["H", "2i", 0.0707, 0.6007, 0.9631], ["H", "2i", 0.1105, 0.5547, 0.1198], ["H", "2i", 0.1762, 0.5943, 0.3681], ["H", "2i", 0.2415, 0.4635, 0.5289], ["H", "2i", 0.1778, 0.9472, 0.4361], ["H", "2i", 0.3135, 0.4448, 0.2838], ["H", "2i", 0.3577, 0.6362, 0.5577], ["H", "2i", 0.3167, 0.7266, 0.1836], ["H", "2i", 0.2655, 0.116, 0.4831], ["H", "2i", 0.4277, 0.3734, 0.6215], ["H", "2i", 0.4173, 0.0082, 0.3919], ["H", "2i", 0.4475, 0.0512, 0.7697]], "relaxed_in": "r²SCAN+rVV10", "starting_structure": "a measured one from the Crystallography Open Database"}, "ground_state": {"method": "r²SCAN+rVV10", "program": "dft", "energy_above_hull_meV_per_atom": 190, "magnetic_order": "none"}, "notes_on_the_results": {"notes": ["Without the coupling, neither edge is a threefold level that lies clear of the other bands, so no split-off energy is given.", "The remaining notes are on the crystal's structure and ground state.", "The crystal's relaxation moved far from the starting structure.", "Its volume ends 6% smaller than in the measured structure from which it began. The calculation leaves out thermal and zero-point expansion.", "In our tests on crystals of molecules, so narrow a gap in r²SCAN+rVV10 was typically 25 to 40% narrower than HSE06's, which may itself be too narrow."]}, "run_times": {"this_property": ["r²SCAN single point, 2 runs (56 atoms): 9 s (24 k-points) and 16 s (72 k-points) on 16 vCPUs (Intel Xeon).", "r²SCAN single point with band energies, 3 runs (56 atoms, 24 k-points): from 14 s (bands at 15 k-points) to 35 s (bands at 74 k-points) on 16 vCPUs (Intel Xeon), summing to 67 s.", "r²SCAN+SOC single point with band energies (56 atoms, 24 k-points, with a search for the band edges over many further k-points): 36 s on 16 vCPUs (Intel Xeon).", "Together these used 34 vCPU-minutes."]}}